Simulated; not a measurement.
{"formula": "Rb4HCl3", "space_group": "Cmmm", "property": "orbital make-up of the electronic states", "method": {"name": "r²SCAN+rVV10, with Löwdin's projections of the states", "program": "our DFT code", "known_error": "In our tests on 61 crystals, our DFT code and VASP agreed within 0.05 eV on a centre and 1 point on a share nine times in ten, but another choice of orbitals often changes a share by 10 to 60% of itself, and typically moves a centre by 0.1 eV, or by 0.3 for an early metal's d and 0.7 for a metal's p."}, "notes": ["Our DFT code projects the states on free atoms' orbitals, made orthogonal by Löwdin's method, and our own script averages over energy, so counts and shares are approximate.", "A shell's centre is the mean energy of the middle 80% of its filled states, over all its element's atoms, and its marks are the means around their 10% and 90% points. Its count includes its share of the bonds, so a formally empty shell has one too.", "Energies are from the valence-band top, and states are counted down to −12 eV, or −17 for Rb 4p and Cl 3p. A shell may have gaps between its marks, so its centre is a mean and needn't be a level. Weight in a distant band can pull a mark far out, and the centre too.", "The shares of the highest filled and the lowest empty state are means over any states that are degenerate with them. Those within 0.3 eV can differ, since a flatter band nearby can outweigh that state.", "These states are calculated without spin–orbit coupling, which would split Rb 4p.", "The remaining notes are on the crystal's structure and ground state.", "The gap in r²SCAN+rVV10 is typically 20 to 30% too narrow, by our tests."], "caution": "Some of these results are doubtful; see the notes after them.", "structure": {"cell": {"a": 9.123, "b": 12.885, "c": 4.554}, "sites": [["Rb", "4g", 0.2622, 0, 0], ["Rb", "4j", 0, 0.257, 0.5], ["H", "2c", 0.5, 0, 0.5], ["Cl", "2d", 0, 0, 0.5], ["Cl", "4e", 0.25, 0.25, 0]], "relaxed_in": "r²SCAN+rVV10", "starting_structure": "a calculated one from the Alexandria database"}, "values": {"filled_shells": {"Rb 4p": {"electrons_per_atom": 6.0, "centre_eV": -10.26, "lower_mark_eV": -10.4, "upper_mark_eV": -10.2}, "H 1s": {"electrons_per_atom": 1.6, "centre_eV": -0.12, "lower_mark_eV": -0.3, "upper_mark_eV": 0.0}, "Cl 3p": {"electrons_per_atom": 5.8, "centre_eV": -2.46, "lower_mark_eV": -2.8, "upper_mark_eV": -2.2}}, "shares_within_0.3_eV_of_the_valence_band_top_percent": {"H 1s": 79, "Cl 3p": 2, "the rest": 19}, "shares_within_0.3_eV_of_the_conduction_band_bottom_percent": {"H 1s": 5, "Cl 3p": 2, "the rest": 93}, "shares_of_the_highest_filled_state_percent": {"H 1s": 88, "Cl 3p": 1, "the rest": 11}, "shares_of_the_lowest_empty_state_percent": {"Cl 3p": 3, "the rest": 97}}, "ground_state": {"method": "r²SCAN+rVV10", "program": "our DFT code", "energy_above_hull_meV_per_atom": 15, "magnetic_order": "none"}, "notes_on_the_results": {"notes": ["The highest energy at which Rb 4p holds most of the states is −10.12 eV, and the next band begins 7.10 eV above that.", "The rest of the states lies in shells that aren't named, such as most elements' outer s, or in no orbital, as between the atoms. At the conduction-band bottom it is so large that the named shells are a poor description. Most metals' empty p shells aren't projected on, so their neighbours' counts and shares take in part of that weight."]}, "run_times": {"this_property": ["Our DFT code, r²SCAN+rVV10 single point with density of states (8 atoms, 96 k-points, 768-point k-mesh for the density of states): 12 s on 16 vCPUs (Intel Xeon)."]}}